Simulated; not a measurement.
{"formula": "C4H6ClN3O5", "space_group": "Pca2_1", "property": "refractive index and optical absorption", "method": {"name": "r²SCAN+rVV10 by independent particles, moved to HSE06's gap, without excitons, local fields, phonons or spin–orbit coupling", "program": "dft", "known_error": "In our tests on three crystals of molecules or rare-gas atoms the refractive index was 6 to 9% too high, partly because their relaxed cells are denser than the measured ones."}, "notes": ["Local fields, which are strong in a molecule or a molecular ion, would lower the index most along its bonds, and can halve the birefringence, though they hardly changed a carbonate's.", "The onsets rest on HSE06's gap, which is too narrow in such crystals, and leave out excitons, which lower a real edge and so take back much of that error, or reverse it. In our two tests, that gap lay 0.3 and 0.4 eV above the measured edge of absorption.", "The remaining notes are on the crystal's structure and ground state.", "In a crystal of molecules, the gap in r²SCAN+rVV10 was typically 35 to 45% narrower than by G₀W₀ in our tests."], "values": {"refractive_index_at_long_wavelengths": 1.7, "electronic_permittivity": 2.9, "refractive_index_at_589_nm": 1.74, "refractive_index_at_589_nm_by_polarisation": {"along a": 1.85, "along b": 1.68, "along c": 1.67}, "birefringence_at_long_wavelengths": 0.157, "birefringence_at_589_nm": 0.183, "abbe_number": 28, "onset_of_direct_absorption_at_1_per_μm_eV": 4.75, "onset_above_band_gap_eV": 0.0, "onset_of_direct_absorption_at_10_per_μm_eV": 4.79, "direct_absorption_at_589_nm_per_μm": 0, "efficiency_of_an_ideal_solar_cell_0.5_μm_thick_by_direct_absorption_percent": 0.0}, "structure": {"cell": {"a": 17.145, "b": 4.91, "c": 8.747}, "sites": [["C", "4a", 0.1338, 0.0702, 0], ["C", "4a", 0.2014, 0.1802, 0.0519], ["C", "4a", 0.2001, 0.7665, 0.8311], ["C", "4a", 0.2275, 0.0783, 0.4929], ["H", "4a", 0.0771, 0.1353, 0.0405], ["H", "4a", 0.0813, 0.797, 0.8537], ["H", "4a", 0.1086, 0.086, 0.4943], ["H", "4a", 0.155, 0.3258, 0.6109], ["H", "4a", 0.1819, 0.7982, 0.3378], ["H", "4a", 0.2017, 0.3411, 0.1355], ["O", "4a", 0.022, 0.3023, 0.3254], ["O", "4a", 0.0305, 0.2776, 0.7422], ["O", "4a", 0.0487, 0.7075, 0.4645], ["O", "4a", 0.1053, 0.6385, 0.2214], ["O", "4a", 0.2012, 0.5909, 0.732], ["N", "4a", 0.1335, 0.8702, 0.8934], ["N", "4a", 0.1586, 0.1692, 0.535], ["N", "4a", 0.2316, 0.8757, 0.3872], ["Cl", "4a", 0.0354, 0.5943, 0.3135]], "relaxed_in": "r²SCAN+rVV10", "starting_structure": "a measured one from the Crystallography Open Database"}, "ground_state": {"method": "r²SCAN+rVV10", "program": "dft", "energy_above_hull_meV_per_atom": 527, "magnetic_order": "none"}, "notes_on_the_results": {"notes": ["Every transition is moved up by 0.87 eV, which makes the least direct gap 4.75 eV, as in HSE06. That is also its band gap, to within 0.02 eV.", "The transition across r²SCAN+rVV10's least direct gap, at Γ, is weak: its Kane energy 2|p|²/m is 0.35 eV, as a mean over polarisations (0.00 along a, 0.30 along b and 0.74 along c). Several states lie at each end, and the Kane energy is summed over those at one end. The first transition at that point whose mean Kane energy is 1 eV or more lies 0.06 eV higher. But absorption is strong just above that gap, so the transition across the least direct gap doesn't describe the edge.", "The polarisations' onsets lie close together: their spread, from where one reaches 1 per μm to where all do, is 0.02 eV.", "Up to 12 eV, the mean ε₂, smoothed by 0.1 eV, has peaks of 5.3 at 5.0 eV, 2.9 at 6.1 eV, 2.1 at 7.5 eV and 2.8 at 9.8 eV."]}, "run_times": {"this_property": ["HSE06 single point with band energies (76 atoms, 8 k-points, bands at 5 k-points): 26 s on 32 vCPUs (AMD EPYC).", "r²SCAN+rVV10 single point with independent-particle optics (76 atoms, 24 k-points, 328 bands, k·p interpolation between the k-points): 1.7 min on 16 vCPUs (Intel Xeon).", "r²SCAN+rVV10 single point with independent-particle optics (76 atoms, 24 k-points, 1 k-point for the optics, 114 empty bands): 53 s on 16 vCPUs (Intel Xeon).", "Together these used 55 vCPU-minutes."]}}